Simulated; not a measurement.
{"formula": "RaF2", "space_group": "Fm-3m", "property": "phonon spectrum", "method": {"name": "harmonic phonons by finite displacements in r²SCAN", "program": "The DFT code for the forces and phonopy 4.13 for the interpolation, with our own scripts for the force constants and sums", "known_error": "In our tests of r²SCAN on insulators without moments, the highest optical frequency at Γ, without any longitudinal shift, was typically 1.3% from the measured one (91 crystals) and the entropy at 298 K 1.2% (62), with nine in ten within about 6 and 4%, but one soft polar mode was 30% too low."}, "notes": ["The force constants are from frozen waves at 11 distinct wavevectors, on a superlattice that is at least 22 Å across.", "The LO–TO splitting is from Born charges and ε∞ found by perturbation theory with r²SCAN.", "The optical frequencies at Γ are without the shift of the longitudinal modes.", "The sums over the modes are given whether or not the crystal survives to each temperature, and leave out anharmonicity and thermal expansion.", "An instability between the calculated wavevectors could be missed, as could a weak one to a uniform strain.", "The Debye temperature is that of a Debye spectrum with the same mean frequency, and can lie far from the usual one, which rests on the sound waves.", "The dispersion's lines are in the reciprocal axes of the conventional cell, and run from Γ up to the wave that doubles the primitive cell. A point with * is interpolated, which is least sure for the lowest branches, and can make a real mode imaginary. At ζ = 0 the longitudinal modes have their shift for that direction.", "The vibrations are calculated without spin–orbit coupling, which can shift them with such heavy atoms.", "The remaining notes are on the crystal's structure and ground state.", "Nearly all the compounds of Ra from which the hull is built are copies of like elements' compounds, so a missing competing phase is likelier than usual.", "The gap of a halide in r²SCAN is typically 25 to 35% too narrow, by our tests.", "With spin–orbit coupling a gap in r²SCAN is usually too narrow, so it needn't be nearer the real one than the gap without."], "values": {"has_imaginary_modes": false, "highest_frequency_cm-1": 313, "optical_frequencies_at_gamma_cm-1": [170, 170, 170, 228, 228, 228], "highest_longitudinal_frequency_at_gamma_cm-1": 313, "frequencies_at_zone_boundary_cm-1": {"L": [50, 50, 113, 184, 184, 203, 210, 210, 276], "X": [71, 71, 118, 149, 174, 174, 208, 208, 302]}, "dispersion_cm-1": {"(ζ, 0, 0)": {"ζ = 0": [0, 0, 0, 170, 170, 228, 228, 228, 313], "ζ = 1/4*": [24, 24, 45, 171, 171, 219, 227, 227, 310], "ζ = 1/2": [47, 47, 83, 170, 170, 196, 221, 221, 308], "ζ = 3/4*": [64, 64, 109, 165, 172, 172, 213, 213, 304], "ζ = 1": [71, 71, 118, 149, 174, 174, 208, 208, 302]}, "(ζ, ζ, 0)": {"ζ = 0": [0, 0, 0, 170, 170, 228, 228, 228, 313], "ζ = 1/4": [30, 36, 62, 169, 177, 216, 221, 226, 304], "ζ = 1/2": [53, 74, 98, 167, 187, 191, 202, 225, 287], "ζ = 3/4": [66, 90, 106, 155, 174, 183, 204, 218, 291], "ζ = 1": [71, 71, 118, 149, 174, 174, 208, 208, 302]}, "(ζ, ζ, ζ)": {"ζ = 0": [0, 0, 0, 170, 170, 228, 228, 228, 313], "ζ = 1/8*": [20, 20, 40, 172, 172, 224, 226, 226, 309], "ζ = 1/4*": [36, 36, 77, 177, 177, 214, 220, 220, 297], "ζ = 3/8*": [46, 46, 103, 182, 182, 205, 213, 213, 283], "ζ = 1/2": [50, 50, 113, 184, 184, 203, 210, 210, 276]}}, "density_of_states": {"bin_width_cm-1": 20, "percent_of_modes": [0, 2, 9, 10, 5, 7, 0, 2, 18, 12, 15, 8, 0, 0, 9, 2]}, "mean_frequency_cm-1": 164, "mean_frequency_by_element_cm-1": {"Ra": 81, "F": 206}, "debye_temperature_of_the_mean_frequency_K": 315, "widest_gap_cm-1": 48, "branch_groups": [{"branches": 3, "range_cm-1": [0, 118], "kinetic_energy_percent": {"Ra": 95}}, {"branches": 5, "range_cm-1": [149, 228], "kinetic_energy_percent": {"F": 97}}, {"branches": 1, "range_cm-1": [276, 313], "kinetic_energy_percent": {"F": 97}}], "zero_point_energy_meV_per_atom": 30.5, "vibrational_free_energy_meV_per_atom": {"50 K": 30, "100 K": 25, "200 K": 5, "298 K": -26, "600 K": -165, "1000 K": -408}, "vibrational_entropy_J_per_K_mol_atoms": {"50 K": 4.5, "100 K": 12.5, "200 K": 25.9, "298 K": 35.0, "600 K": 51.8, "1000 K": 64.5}, "isochoric_heat_capacity_J_per_K_mol_atoms": {"50 K": 7.6, "100 K": 15.9, "200 K": 21.9, "298 K": 23.5, "600 K": 24.6, "1000 K": 24.8}, "isochoric_specific_heat_at_298_K_J_per_g_K": 0.267, "mean_on_site_force_constant_N_per_m": {"Ra": 108, "F": 50}, "rms_displacement_along_one_axis_at_298_K_Å": {"Ra": 0.095, "F": 0.121}, "rms_displacement_along_one_axis_at_0_K_Å": {"Ra": 0.033, "F": 0.069}}, "structure": {"cell": {"a": 6.391}, "sites": [["Ra", "4a", 0, 0, 0], ["F", "8c", 0.25, 0.25, 0.25]], "relaxed_in": "r²SCAN", "starting_structure": "a measured one from the Crystallography Open Database"}, "ground_state": {"method": "r²SCAN", "program": "dft", "energy_above_hull_meV_per_atom": 0, "magnetic_order": "none"}, "notes_on_the_results": {"notes": ["The zone's boundary is listed only where a wave doubles the cell. The softest mode there has 93% of its kinetic energy on Ra, and moves the atoms mostly across the wavevector. Ra moves furthest."]}, "run_times": {"this_property": ["r²SCAN single point, 23 runs: from 3 s (3 atoms, 128 k-points) to 2.2 min (24 atoms, 16 k-points) on 4 vCPUs (AMD EPYC), summing to 27 min.", "r²SCAN DFPT permittivity and Born charges with their ground state (3 atoms, 5×5×5 k-mesh): 8 s on 4 vCPUs (AMD EPYC).", "phonopy, phonon spectrum and thermal properties from given force constants (3 atoms): 2 s on 4 vCPUs (AMD EPYC).", "phonopy, phonon density of states from given force constants (3 atoms): 3 s on 4 vCPUs (AMD EPYC).", "phonopy, phonon dispersion from given force constants (3 atoms): 2 s on 4 vCPUs (AMD EPYC).", "Together these used 1.8 vCPU-hours."]}}